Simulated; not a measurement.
{"formula": "FrAuH3", "space_group": "I4/mmm", "property": "refractive index and optical absorption", "method": {"name": "r²SCAN by independent particles, moved to HSE06's gap, without excitons, local fields, phonons or spin–orbit coupling", "program": "dft", "known_error": "In our tests on 54 crystals with direct gaps over 1.2 eV, it missed the refractive index measured below the gap by 3% on average, while Abbe numbers were about a quarter too high, and absorption near the edge was often only half the measured."}, "notes": ["The onsets share the error of HSE06's gap. In our tests on 150 semiconductors to which it gave 1 to 4 eV, HSE06 missed the measured gap by 0.3 eV on average, and was up to about 1 eV too narrow in ionic ones.", "Coordinates of k are in the reciprocal axes of the conventional cell.", "The remaining notes are on the crystal's structure and ground state.", "Nearly all the compounds of Fr from which the hull is built are copies of like elements' compounds, so a missing competing phase is likelier than usual.", "The gap in r²SCAN is typically 20 to 30% too narrow, by our tests."], "caution": "Some of these results are doubtful; see the notes after them.", "structure": {"cell": {"a": 6.558, "c": 9.24}, "sites": [["Fr", "4d", 0, 0.5, 0.25], ["Au", "2a", 0, 0, 0], ["Au", "2b", 0, 0, 0.5], ["H", "4e", 0, 0, 0.1784], ["H", "8h", 0.3236, 0.3236, 0]], "relaxed_in": "r²SCAN", "starting_structure": "a guess, made by putting other elements into another crystal's structure, with its cell estimated from like compounds, by learned potentials and a fit to DFT's volumes"}, "values": {"refractive_index_at_long_wavelengths": 2.0, "electronic_permittivity": 4.01, "refractive_index_at_589_nm": 2.09, "refractive_index_at_589_nm_by_polarisation": {"across c": 2.14, "along c": 2.01}, "birefringence_at_long_wavelengths": 0.094, "birefringence_at_589_nm": 0.126, "abbe_number": 14, "onset_of_direct_absorption_at_1_per_μm_eV": 4.0, "onset_above_band_gap_eV": 0.23, "onset_of_direct_absorption_at_10_per_μm_eV": 4.02, "direct_absorption_at_589_nm_per_μm": 0, "efficiency_of_an_ideal_solar_cell_0.5_μm_thick_by_direct_absorption_percent": 0.0}, "ground_state": {"method": "r²SCAN", "program": "dft", "energy_above_hull_meV_per_atom": 0, "magnetic_order": "none"}, "notes_on_the_results": {"notes": ["Every transition is moved up by 0.54 eV, which makes the least direct gap 4.00 eV, as in HSE06. The band gap in HSE06 is 3.77 eV, and without phonons nothing is absorbed between the two.", "The transition across r²SCAN's least direct gap, at a point near k = (0.44, 0, 0.01), is allowed: its Kane energy 2|p|²/m is 3.49 eV, as a mean over polarisations (5.2 across c and 0.00 along c).", "The polarisations' onsets lie close together: their spread, from where one reaches 1 per μm to where all do, is 0.01 eV.", "Up to 11 eV, the mean ε₂, smoothed by 0.1 eV, has 5 peaks, of which the lowest in energy and the most prominent are 5.9 at 4.2 eV, 5.3 at 4.9 eV, 4.0 at 5.8 eV and 3.4 at 10.3 eV.", "Spin–orbit coupling, which is left out, narrows the least direct gap by 0.09 eV, and may move the onsets by as much."]}, "run_times": {"this_property": ["HSE06 single point with band energies (10 atoms, 3×3×3 k-mesh, bands at 6 k-points): 11 s on 16 vCPUs (Intel Xeon).", "r²SCAN single point with independent-particle optics, 2 runs (10 atoms, 75 k-points): 19 s (1 k-point for the optics, 19 empty bands) and 2.3 min (39 empty bands, k·p interpolation between the k-points) on 4 vCPUs (Intel Xeon).", "Together these used 13 vCPU-minutes."]}}